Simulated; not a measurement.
{"material": "amorphous In₅₉Ga₂₄Al₁₇ oxide", "family": "amorphous oxide semiconductors", "design": {"base": "In", "second": "Ga", "second_percent": 24, "third": "Al", "third_percent": 17, "fourth": null, "fourth_percent": 0}, "nominal_atomic_percent": {"Al": 6.8, "Ga": 9.6, "In": 23.6, "O": 60.0}, "method": "One cell of this glass, which learned potentials quenched from the melt and DFT then relaxed. One cell's values scatter about the glass's. Springs kept the hot anions from pairing. So fast a quench leaves more disorder than a real glass has, and the composition may really crystallise or unmix. VASP then calculated the cells in r²SCAN+rVV10 at one k-point, without spin. A cell counts as relaxed if no force is over 0.15 eV/Å. A learned potential proposes how the ions follow a strain or a field, and directions in which it slides are pinned. That can leave one cell's modulus a fifth too high. The moduli are Voigt's averages, an upper bound. Neighbours are counted within 1.32 times the cation's usual distance to its three nearest anions, and their means are over the cations. The mean bond length averages each kind of bond's median. The formation energy is from the elements' crystals and molecules, whose runs had their own cutoff and k-meshes, with no correction. The electrons' responses are plain r²SCAN's. The spectrum is of independent electrons on a finer mesh, with the empty bands raised by HSE06's shift. Tauc's line is fitted where α is 30,000 to 200,000 per cm, and no gap is given where it ends well below the cells' lowest transitions. The index is at 633 nm, from ε∞ in a finite field, with that spectrum's dispersion.", "check_against_measurements": {"summary": "Against measurements on dense films and bulk glasses of oxides and oxynitrides, this method's mean error, and its root-mean-square error in a change, were: density 1% low and 5% (45 cases); Young's modulus 18% low and 21% (29 cases); index 1% high and 3% (34 cases); dielectric constant κ 3% low and 37% (76 cases); Tauc gap 13% low and 23% (31 cases, and 1 with no value). Over amorphous materials of all sorts, they were 1% high and 2% for 50 bond lengths, and 1% high and 13% for 53 coordination numbers. No formation energy or thermal conductivity was compared.", "properties": {"density": {"bar": "met", "least_change_taken_as_resolved": "12%"}, "Young's modulus": {"bar": "missed, with an error in a change of 21% (23% among films), against a bar of 11% and 64% for predicting no change", "least_change_taken_as_resolved": "26%"}, "refractive index": {"bar": "missed, with an error in a change of 4.1% among films, against a bar of 3.5% and 19% for predicting no change", "least_change_taken_as_resolved": "7%"}, "dielectric constant κ": {"bar": "missed, with an error in a change of 37% (45% among films), against a bar of 15% and 90% for predicting no change", "least_change_taken_as_resolved": "57%"}, "mean bond length": {"bar": "missed, with an error in a change of 2.7% among films, against a bar of 2% and 22% for predicting no change", "least_change_taken_as_resolved": "4%"}, "mean coordination number": {"bar": "missed, with an error in a change of 13% (15% among films), against a bar of 10% and 69% for predicting no change", "least_change_taken_as_resolved": "17%"}}}, "atoms_in_the_cell": {"Al": 7, "Ga": 10, "In": 23, "O": 60}, "density_g_per_cm3": 5.708, "youngs_modulus_gpa": 101.406, "mean_coordination": 4.95, "mean_bond_length_angstrom": 2.037, "formation_energy_ev_per_atom": -2.069, "bulk_modulus_gpa": 93.328, "shear_modulus_gpa": 38.443, "failures": [], "structure_from_the_learned_potential": {"cubic_cell_side_angstrom": 10.945, "positions_angstrom": {"Al": [[0.353, 7.036, 10.706], [0.991, 6.556, 3.022], [2.417, 5.48, 5.509], [6.819, 1.041, 9.342], [5.059, 10.448, 3.604], [10.669, 1.336, 5.145], [10.456, 9.944, 10.0]], "Ga": [[0.601, 8.834, 7.912], [5.751, 2.331, 2.278], [4.732, 10.801, 0.516], [4.958, 4.941, 10.897], [3.572, 9.159, 9.04], [10.322, 5.636, 8.206], [7.389, 9.36, 10.086], [0.695, 10.677, 2.83], [1.841, 0.516, 0.565], [10.901, 7.896, 5.319]], "In": [[2.25, 10.657, 6.188], [7.295, 1.983, 5.118], [0.712, 3.217, 2.563], [8.529, 10.018, 3.926], [7.112, 3.829, 8.295], [1.254, 2.975, 7.396], [9.215, 1.098, 0.694], [9.972, 4.72, 5.091], [4.242, 3.038, 5.756], [3.86, 5.032, 2.704], [8.506, 3.942, 2.067], [5.781, 10.441, 6.632], [8.136, 7.878, 6.817], [1.84, 4.185, 10.495], [9.195, 0.958, 7.749], [9.299, 7.14, 2.246], [4.179, 5.771, 7.965], [7.828, 6.47, 10.25], [6.72, 5.116, 4.985], [3.725, 1.573, 8.803], [6.2, 7.357, 2.063], [3.051, 8.078, 1.475], [4.498, 7.887, 4.819]], "O": [[7.817, 8.263, 3.047], [2.107, 4.334, 1.577], [8.225, 3.833, 4.179], [8.394, 6.054, 5.765], [1.482, 1.365, 2.166], [2.717, 4.425, 6.943], [7.498, 2.109, 1.786], [3.453, 1.025, 10.824], [3.565, 6.658, 6.09], [0.219, 0.419, 10.72], [10.747, 4.366, 6.998], [7.729, 8.072, 8.794], [9.342, 8.896, 5.495], [5.597, 1.545, 6.282], [3.017, 4.194, 4.401], [5.669, 3.05, 4.022], [3.918, 9.261, 10.928], [4.035, 10.109, 5.066], [3.524, 7.391, 8.951], [6.163, 8.449, 6.102], [9.636, 7.09, 0.234], [0.595, 5.635, 9.65], [3.674, 4.554, 9.673], [2.094, 10.022, 8.248], [0.11, 1.359, 6.855], [10.429, 7.299, 7.37], [8.182, 2.705, 6.935], [7.665, 5.73, 1.543], [9.831, 10.891, 2.511], [8.418, 1.744, 9.684], [4.626, 10.568, 8.403], [6.187, 5.282, 9.602], [0.817, 6.088, 4.972], [5.685, 2.344, 9.099], [10.154, 10.078, 8.278], [10.09, 2.981, 1.198], [6.726, 8.032, 0.215], [10.932, 8.014, 3.406], [5.004, 3.751, 1.387], [9.012, 0.79, 5.16], [1.875, 9.86, 1.681], [1.278, 6.936, 1.223], [5.486, 6.204, 3.776], [4.799, 8.849, 2.847], [4.485, 6.368, 1.114], [2.754, 6.862, 3.335], [8.703, 5.158, 8.88], [5.636, 4.552, 6.74], [7.338, 10.86, 8.053], [2.907, 1.671, 6.778], [0.581, 8.529, 9.844], [0.049, 2.931, 4.486], [1.313, 8.76, 6.163], [6.615, 10.856, 4.309], [6.365, 10.885, 10.653], [1.801, 2.507, 9.318], [8.925, 10.035, 10.831], [10.453, 5.361, 2.887], [0.89, 0.131, 4.602], [4.897, 0.632, 2.238]]}}, "structure_relaxed_by_dft": {"cubic_cell_side_angstrom": 10.929, "positions_angstrom": {"Al": [[0.355, 7.02, 10.692], [0.992, 6.551, 3.028], [2.404, 5.469, 5.516], [6.81, 1.04, 9.334], [5.05, 10.442, 3.601], [10.658, 1.324, 5.139], [10.441, 9.922, 9.988]], "Ga": [[0.615, 8.814, 7.904], [5.754, 2.332, 2.274], [4.735, 10.786, 0.526], [4.931, 4.93, 10.873], [3.565, 9.158, 9.037], [10.302, 5.623, 8.196], [7.38, 9.342, 10.065], [0.696, 10.643, 2.824], [1.846, 0.513, 0.56], [10.889, 7.886, 5.32]], "In": [[2.254, 10.644, 6.188], [7.29, 1.987, 5.106], [0.73, 3.207, 2.573], [8.517, 10.008, 3.92], [7.098, 3.818, 8.274], [1.251, 2.963, 7.387], [9.203, 1.101, 0.693], [9.951, 4.712, 5.085], [4.23, 3.035, 5.743], [3.865, 5.02, 2.711], [8.519, 3.948, 2.057], [5.772, 10.428, 6.621], [8.12, 7.875, 6.802], [1.806, 4.154, 10.497], [9.183, 0.944, 7.727], [9.293, 7.147, 2.232], [4.179, 5.754, 7.964], [7.798, 6.454, 10.233], [6.709, 5.108, 4.973], [3.721, 1.585, 8.791], [6.187, 7.35, 2.062], [3.051, 8.057, 1.467], [4.471, 7.878, 4.808]], "O": [[7.807, 8.263, 3.031], [2.115, 4.329, 1.589], [8.214, 3.82, 4.162], [8.381, 6.048, 5.752], [1.494, 1.355, 2.172], [2.712, 4.413, 6.942], [7.504, 2.113, 1.775], [3.462, 1.03, 10.806], [3.572, 6.632, 6.085], [0.215, 0.418, 10.705], [10.738, 4.358, 6.981], [7.719, 8.045, 8.775], [9.326, 8.891, 5.486], [5.592, 1.549, 6.267], [2.988, 4.185, 4.395], [5.648, 3.073, 4.015], [3.914, 9.248, 10.914], [4.032, 10.1, 5.064], [3.499, 7.386, 8.917], [6.154, 8.435, 6.076], [9.615, 7.073, 0.221], [0.591, 5.621, 9.638], [3.633, 4.538, 9.659], [2.089, 10.032, 8.248], [0.117, 1.344, 6.848], [10.423, 7.286, 7.35], [8.183, 2.707, 6.917], [7.646, 5.725, 1.536], [9.812, 10.898, 2.513], [8.412, 1.743, 9.665], [4.627, 10.564, 8.391], [6.148, 5.288, 9.559], [0.814, 6.083, 4.963], [5.682, 2.349, 9.092], [10.132, 10.048, 8.265], [10.103, 2.986, 1.18], [6.693, 8.02, 0.21], [10.92, 8.021, 3.396], [4.994, 3.742, 1.378], [9.0, 0.78, 5.172], [1.87, 9.825, 1.666], [1.268, 6.919, 1.231], [5.475, 6.2, 3.767], [4.79, 8.848, 2.836], [4.465, 6.362, 1.11], [2.753, 6.861, 3.34], [8.679, 5.137, 8.869], [5.63, 4.541, 6.727], [7.328, 10.834, 8.047], [2.905, 1.672, 6.763], [0.591, 8.514, 9.838], [0.049, 2.92, 4.488], [1.34, 8.742, 6.149], [6.609, 10.856, 4.295], [6.371, 10.878, 10.652], [1.783, 2.483, 9.312], [8.917, 10.008, 10.829], [10.433, 5.356, 2.888], [0.898, 0.125, 4.6], [4.883, 0.645, 2.245]]}}, "run_times": ["melt and quench on the learned potential PET-MAD-S 1.6 (with VASP's single points, to correct its pressure), 6 runs (100 atoms): 2,561 to 4,606 s each on 16 vCPUs (AMD EPYC, Intel Xeon).", "r²SCAN+rVV10 relaxation in VASP, 6 runs (100 atoms): 795 to 4,656 s each on 16 vCPUs (AMD EPYC, Intel Xeon).", "r²SCAN response to a field in VASP, 4 runs (100 atoms): 1,241 to 2,237 s each on 16 vCPUs (AMD EPYC, Intel Xeon).", "r²SCAN+rVV10 force constants in VASP, 4 runs (100 atoms): 1,228 to 2,111 s each on 16 vCPUs (AMD EPYC, Intel Xeon).", "r²SCAN+rVV10 elastic constants in VASP, 6 runs (100 atoms): 2,127 to 3,238 s each on 16 vCPUs (AMD EPYC, Intel Xeon).", "HSE06 levels in VASP, 4 runs (100 atoms): 216 to 397 s each on 16 vCPUs (AMD EPYC, Intel Xeon).", "r²SCAN optical spectrum in VASP, 4 runs (100 atoms): 1,576 to 2,037 s each on 16 vCPUs (AMD EPYC, Intel Xeon)."]}